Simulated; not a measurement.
{"film": "Ni2Al3", "face": "Ni₂Al₃(10-11)", "precursor": "Ni(Me-amd)2", "co_reactants": ["Al(N(CH3)2)3", "H2"], "abbreviations": {"HMe-amd": "N,N'-dimethylacetamidine, C4H10N2", "Me-amd": "N,N'-dimethylacetamidinate, C4H9N2"}, "about": "A calculated cycle of thermal atomic layer deposition (ALD), in growth on one face of the film itself, so it says nothing of nucleation on another material. Its values are calculated, and use a measurement only where they say so. The precursor and the process may never have been tried, and volatility wasn't calculated. * marks an adsorbed species, (g) a gas and (s) a solid. Formulas show which atoms are joined, and no multiple bonds.", "caveat": "In rev-vdW-DF2's tests of this slab with Cl, CO and an adatom, a finer k-mesh than the energies' moved an energy of adsorption by up to 0.01 eV (0.9%), a wider cell (where the site was the same) by 0.01 eV (0.9%), and more held layers by 0.04 eV (2.9%), where the percentages are of those energies' mean size.", "series": ["Thermal ALD on Ni₂Al₃(10-11) with Al(N(CH3)2)3 and then H2, in which the metal's precursor changes", "Thermal ALD on Ni₂Al₃(10-11) from Ni(Me-amd)2, in which the co-reactant changes", "Thermal ALD from Ni(Me-amd)2 and Al(N(CH3)2)3 and then H2, in which the film or its face changes"], "conditions": "Ni(Me-amd)2 at 10 Pa for 2 s, then Al(N(CH3)2)3 at 100 Pa for 10 s, then H2 at 100 Pa for 10 s, each followed by 5 s in vacuum. Single Al(N(CH3)2)3 units are in equilibrium with larger molecules, which are taken to land as such units with no barrier.", "method": {"slab": "The slab was cut from the crystal at rev-vdW-DF2's lattice (a = 4.023, c = 4.895 Å), and is 8.5 Å thick, with its lowest 56% of atoms held and Al outermost. In rev-vdW-DF2 it had the lowest surface energy of 27 endings of 9 low-index faces that aren't polar, each in its smallest cell, at chemical potentials midway between those of the film's equilibria with its two neighbouring solids.", "dft": "Plane-wave PAW DFT in our DFT code. Each adsorbed fragment and each step was calculated alone on a slab about 11 to 14 Å wide. Learned potentials proposed poses and paths, and rev-vdW-DF2 gave the structures and the adsorbates' harmonic vibrations. r²SCAN+rVV10, optB88-vdW and RPBE are single points on those. optB88-vdW is close kin to rev-vdW-DF2, so their agreement shows little. RPBE has no dispersion, and can leave a molecule unbound on those structures, which acts as a false barrier to its landing, so its kinetics means little for bulky precursors.", "network": "The steps were listed by rule: the loss of each ligand, the scissions of small fragments, chosen transfers of H and of ligands, and the ways to volatile products. A step outside that list may be faster. A metal complex or silane that any of our cycles doses is taken only in the pose in which it lands, even where a step makes it on the face. Some have a form that is lower by 0.2 to about 2 eV, so such a step can be far too slow. A larger ligand breaks down only by the one or two routes that a rough search with the learned potential PET-MAD found easiest, and takes H in one order. That choice matters: for one Ru precursor, adding other cycles' carbon fragments cut the growth 7 to 600 times, and the precursor's own deposition thousands of times. The co-reactant by itself runs on all this cycle's steps, which depend on the precursor's ligands, so its own deposit, and whether growth counts as self-limited, can differ greatly between cycles on one face.", "rates": "Harmonic transition-state theory, on the adsorbates' own modes less a saddle's lowest, with those under 50 cm⁻¹ raised to that, and ideal gases with their full entropy. There's no tunnelling, and equivalent paths count once. Diffusion and a molecule's landing in its adsorbed state are assumed to have no barrier. An atom joins or leaves a solid, with no barrier, as a bare adatom. On a flat face a lone one usually lies well above the solid, so the last ligand may leave more easily at a real step or island. A metal atom can also do so with one of the face's O, as at a kink, and in a further run with one halogen. Either can give etching, which may or may not be real. Where DFT's layers of a compound film's own elements, or of Al or Zn, gather into islands, atoms also pass straight between those and the solids, which can speed etching as well as growth, though a step's values are a lone adatom's. Other atoms first have to leave theirs.", "simulation": "Our own mean-field rate equations, with 15 sites a nm² and nothing fitted to measurements, ran from the clean face for up to 100 cycles. Residues can go on building up for thousands, so even a growth that isn't marked as still changing may later fall, or stop. By-products never return, one with a metal, Si or B but no C or H leaves no faster than its vapour pressure in that functional allows (where it isn't also a reactant, and the calculated solids and 100 Pa of O2 can make it up; RPBE's is often many powers of ten above the others', and can give false etching), and the face keeps its structure. In a cycle, residues stay on top and block the face, and a solid that their chemical potentials favour is only noted. The precursor was also run by itself, on the steps that all its cycles on this face share, and once more with its metal's carbides, nitrides, oxides and phosphides free to grow and one atomic layer of the film within reach. Any carbon of its own can also become graphite, with no barrier, in a third such run, and in no other. In those three its own O, and its N except on a nitride, are crowded as its other fragments are. No other solid has a surface of its own, so the model can miss the growth of an oxide that ends a real window. The cycles ended sooner only where they repeated exactly, or were very slow to integrate. Any others are marked as still changing if their deposit varied by over 5% plus 0.005 atoms a nm² in the last 30, unless they swing. A swing's mean can depend on the time steps. The metal and each calculated compound of the film's two elements can grow, with no barrier to nucleation or to mixing, though a bare metal atom reaches a compound only through its pure solid, and one atomic layer of the earlier film can react in each cycle, or in the whole of a reactant's run by itself. Many windows rest on that depth. Bare foreign adatoms that are under 1e-20 a site name no solid, unless the face also holds islands of them, or bare carbon chains.", "crowding": "A fragment's binding weakens as in DFT's layers of it, or of one with the same two or more atoms other than H, and steeply beyond the densest, which a small cell can make too sharp for a large ligand. Any other, and NH3, is raised by the layer's spreading pressure times its van der Waals footprint, and if it's volatile by at most its binding. Any attraction in DFT's layers is left out, unless single atoms gather into islands. A gas with a calculated vapour pressure counts as volatile above 1e-4 Pa, a sharp switch that can itself start or stop the growth. Only this cycle's own layers lend their curves, so another cycle on this face may crowd the same fragment differently. A molecule that may lie on top of the layer takes almost no room, so one that evaporates slowly can pile up past a layer. A metal complex's saddle is raised as its reactants are, and any other by the mean of its two sides. There are no hydrogen bonds between unlike species, so NH3 and H2O are hindered too much. In 5678 of our rev-vdW-DF2 calculations of a fragment or a saddle in a layer of another, made after this rule was chosen, the mean rise was 0.52 eV, and 0.80 eV by this rule, whose mean error was 0.50 eV (77% of the rises' mean size). 40% of those layers were of O, CO, Cl or F, and 75% on pure metals. A full layer can jam, since a step's products need their whole size in it, which can give a false lack of growth. Growth can be very sensitive to those sizes: making one residue 7% smaller cut one cycle's a hundredfold, and giving fragments that differ only in H their own sizes, in place of one, moved some onsets by over 200 K, in several functionals alike. The model also assumes that H crowds only H, that bare metal atoms crowd only each other, that a co-reactant's own O, N, halogen, Si, B, Al or Zn species crowd only each other (but for O beside a halide or oxide precursor), and that all the rest crowd each other. In DFT's layers those groups do crowd each other. The assumption stands in for a real layer's defects and for reactions on top of it, so the groups' amounts can add up to more than a real face holds. One further run has a single group. Where a layer was calculated in two cells, and its lone fragment binds more strongly in the wider one than in the narrower, that gain is left out, as is any smaller repulsion."}, "checks_against_measurements": ["This model missed our pass mark against published processes (70% of each outcome right, and temperatures within 50 K, better than guessing their median and 75% in order). So did an earlier version, whose cases guided its changes. It ran at its own doses, on flat faces, and is fitted to no case, but wasn't built blind to any. Growth counted, self-limited or not, at any temperature that the paper tried, unless one foreign solid stayed favoured. The figures are rev-vdW-DF2's. Its new cases are too few for a pass. Of 6 processes that grew the metal, it grew it in 3, but all of those are just old cases with one more dose. In 6 that grew an oxide or a nitride, it grew no metal, but nothing else either. For 7 precursors, its temperatures of decomposition were a mean 219 K from the published ones (42% of the absolute temperature; +162 K with its sign), or 120 K (23%; +40 K) if their carbon can become graphite, against 85 K for guessing their median. Many of the published ones are only upper bounds, and one is disputed. On the old cases, which are no test of the changes, it grew the metal in 19 of the 24 that did (RPBE in 4, and rev-vdW-DF2 in 2 if every adsorbate crowds every other), and wrongly in 3 of the 11 that didn't. It was off by 78 K (16%; +58 K) in 18 lowest reported temperatures of growth, against 47 K for guessing, and by 267 K (50%; +255 K) in 8 of decomposition, or 126 K (24%; +37 K) with graphite, against 86 K. Temperatures outside 50 to 650 °C count as those ends, and without graphite 9 of the 15 precursors didn't decompose below 650 °C. Most of the processes that grew the metal burn the ligands of Ru, Rh or Ir, and none confirms the model's growth from a chloride, or of a silicide or an aluminide.", "The model also missed our pass mark on published processes for Co, Cu, Ni, Pt, W and four nitrides, with no silicide or aluminide among them. They were listed beforehand, but the model was then changed after runs on closely related cycles, and a few weren't calculated. In rev-vdW-DF2 it grew the metal in 13 of 15 that did (7 if every adsorbate crowds every other, and 4 in RPBE), though two of those were only a Cu precursor's own decomposition. The count stayed at 13 until more of nitrogen's steps were added, which made it 14, but that came after these results had been seen, so the gain is no test. It grew the metal in just 2 of 12 more that had been set aside as poorer tests. It grew a conducting nitride in 2 of 10 that did, and only from 450 °C. Of 28 that gave an oxide, another nitride or nothing, it wrongly grew the conductor in 11 (4 with that crowding), and nothing in 14. With O₂ or O₃ as the only co-reactant, all 12 processes of Co, Cu, Ni and W really gave oxides, but it gave the metal in 7. It was off by a mean 122 K (23% of the absolute temperature; +89 K with its sign) in 11 lowest reported temperatures of growth, most of all on the nitrides, against 79 K for guessing their median. In 11 temperatures of decomposition, many only bounds and none on Cu or Ni, it was off by 264 K (51%; +264 K), or 135 K (26%; +84 K) with graphite, against 66 K. Those figures count as 650 °C the 2 that didn't grow below that, and the 7 that didn't decompose (1 with graphite).", "Against the tabulated enthalpies of 26 whole reactions of 12 precursors (halides, carbonyls and RuO₄), for each molecule of precursor, the mean absolute error was 1.57 eV (47% of the mean size) in rev-vdW-DF2, 1.59 (47%) in r²SCAN+rVV10, 1.94 (57%) in optB88-vdW and 1.76 (52%) in RPBE. Every one was too far uphill in every method, so the methods' spread doesn't show this error. VASP repeated three of them in all but RPBE, and was a further 0.05 to 0.36 eV uphill (2% to 13% of the error). In rev-vdW-DF2, 93 differences between them of over 0.3 eV (5.1 on average) were 15% off, and 95% had the right sign. So rev-vdW-DF2 missed our pass mark (0.5 eV and 15%). For 3 that burn two precursors' ligands, the mean absolute error was 5.53 eV (8.9% of the mean size) in rev-vdW-DF2, 4.46 (7.1%) in r²SCAN+rVV10, 5.67 (9.1%) in optB88-vdW and 4.88 (7.8%) in RPBE. So rev-vdW-DF2 missed our pass mark (the same).", "Against 15 barriers of small molecules on Ru, Rh, Ir and NiAl, derived from measurements (three are those of functionals that match molecular beams, one of them RPBE), the mean absolute error was 0.41 eV (46% of the mean size) in rev-vdW-DF2, 0.50 (55%) in r²SCAN+rVV10, 0.35 (39%) in optB88-vdW and 0.16 (18%) in RPBE. On average rev-vdW-DF2 put the 7 from the gas 0.56 eV (77%) too low, the 5 splittings on the surface 0.29 eV (31%) too low and the 3 recombinations 0.28 eV (22%) too high. In rev-vdW-DF2, 29 differences between them of over 0.2 eV (0.87 on average) were 58% off, and 86% had the right sign. So rev-vdW-DF2 missed our pass mark (0.2 eV and 25%, with differences under 50% off and 85% right in sign). RPBE met it. Trends between faces are barely tested. No measured case had a halogen, a precursor or a large ligand, or was on Mo or a silicide.", "Against 9 binding energies of H, O and small molecules on Ru, Rh and Ir, derived from measurements, the mean absolute error was 0.33 eV (29% of the mean size) in rev-vdW-DF2, 0.49 (43%) in r²SCAN+rVV10, 0.33 (29%) in optB88-vdW and 0.29 (25%) in RPBE. In rev-vdW-DF2, all of them were too strong. RPBE's error is mostly that of NH₃ and two alkanes, which it binds too weakly or not at all. In rev-vdW-DF2, 7 differences between them of over 0.2 eV (0.61 on average) were 25% off, and 100% had the right sign. So rev-vdW-DF2 missed our pass mark (0.2 eV and 25%, with differences under 50% off and 85% right in sign). Trends between faces are barely tested. No measured case had a halogen, a precursor or a large ligand, or was on Mo or a compound."], "this_network": {"fragments": 66, "steps": {"with a saddle": 100, "with no saddle on their lowest proposed path": 3, "with an estimated top": 1}, "layers": 15}, "how_steps_are_given": "Each functional's list is the reaction energy and the barrier (electronic, in eV), and log10 of the rate constant per second at 200, 300 and 400 °C. All are for the bare face, and count from reactants that lie apart, so crowding changes them. A rate is the constant times each reactant's coverage, and a landing's is for one site at its dose's pressure. The bonds and the prefactor are rev-vdW-DF2's, and the prefactor goes with the electronic barrier at 300 °C. The lists of fastest steps rank only scissions, chosen transfers and desorption, and not additions or most other reverse steps, which may be faster.", "cycle": {"simulation": "rev-vdW-DF2's at 225 °C", "outcome": "unlimited growth, off the film's composition, with solid C favoured", "its last cycle's balance for each Ni atom, to two figures, without traces but with side reactions, which an endless supply of gas can make huge": "Ni(Me-amd)2(g) → Ni(s) + 0.87 CH3NC(CH3)NCH2(g) + 1.1 CH3CHNCH3(g) + 1.1 HCN(g) + H2(g)", "doubt": "For its gases to leave at 225 °C, the model's crowding has to weaken their binding: CH3NC(CH3)NCH2's by at least 2.0 eV. On a real face they may stay, or react in another way.", "route": "One closed route along that cycle's net flows, for one unit of Ni. Others run beside it, so its net reaction needn't be the balance. On balance this route takes up no Al(N(CH3)2)3 and H2.", "net": {"reaction": "Ni(Me-amd)2(g) → Ni(s) + CH3NC(CH3)NCH2(g) + CH3CHNCH3(g) + HCN(g) + H2(g)", "electronic energy, and free energy at 200, 300 and 400 °C with each gas at 1 bar, in eV": {"rev-vdW-DF2": [2.37, -0.15, -0.59, -1.03], "r²SCAN+rVV10": [2.72, 0.2, -0.25, -0.69], "optB88-vdW": [2.32, -0.2, -0.64, -1.08], "RPBE": [1.7, -0.82, -1.26, -1.71]}, "agreement": "The functionals agree on the sign at 300 °C, where they differ by up to 1.01 eV, or 147% of its mean size.", "by_other_methods": {"about": "Enthalpy at 298 K, partly from measurement. The gases and the solid's free atoms are in each method, in Gaussians, with rev-vdW-DF2's vibrations. The atoms condense by their elements' measured enthalpies of sublimation (CRC Handbook, 2000), and a compound forms from its elements in rev-vdW-DF2. It has no spin–orbit coupling, whose lowering of a heavy atom would put deposition further downhill. No rate or simulation uses it. Against the tabulated enthalpies of 12 reductions of gaseous halides and oxides by H₂, the mean absolute error was 0.46 eV (20% of the mean size) in ωB97M-V, 0.55 (23%) in ωB97M(2) and 0.35 (15%) in CCSD(T). So ωB97M-V missed our pass mark (0.5 eV and 15%). On the 26 reactions by which the slabs' methods were checked, the mean absolute error was 0.72 eV (21% of the mean size) in ωB97M-V, 0.85 (25%) in ωB97M(2) and 0.32 (9.4%) in CCSD(T). On the 3 that burn ligands, the mean absolute error was 1.68 eV (2.7% of the mean size) in ωB97M-V, 1.68 (2.7%) in ωB97M(2) and 0.32 (2.1%) in CCSD(T) (on the 1 that gave a value). No scored case had Rh or Ir. The double hybrid ωB97M(2) can break down on Ni and Co complexes: it gives 4.0 eV for Ni(CO)4 → Ni + 4 CO, over twice CCSD(T)'s 1.9. No scored case had Co.", "enthalpy_at_25_°C_eV": {"CCSD(T)": 2.02, "ωB97M-V": 1.62, "ωB97M(2)": 2.48}}}, "doses": [{"dose": "Ni(Me-amd)2", "sum": "Ni(Me-amd)2(g) → Ni(s) + CH3NC(CH3)NCH2(g) + CH3CHNCH3(g) + HCN(g) + H2(g)", "steps": [{"step": "Ni(Me-amd)2(g) → Ni(Me-amd)2*", "rev-vdW-DF2": [-5.42, 0.0, 3.7, 3.7, 3.7], "r²SCAN+rVV10": [-5.64, 0.0, 3.7, 3.7, 3.7], "optB88-vdW": [-5.56, 0.0, 3.7, 3.7, 3.7], "RPBE": [-3.2, 0.0, 3.7, 3.7, 3.7]}, {"step": "Ni(Me-amd)2* → Ni(Me-amd)* + Me-amd*", "note": "Its lowest proposed path had no saddle. Any further barrier is the height of a pose on that path over the lowest one.", "rev-vdW-DF2": [-1.15, 0.11, 11.2, 11.5, 11.7], "r²SCAN+rVV10": [-1.14, 0.1, 11.4, 11.6, 11.8], "optB88-vdW": [-1.19, 0.08, 11.6, 11.8, 11.9], "RPBE": [-1.51, 0.07, 11.7, 11.8, 12.0], "log10_prefactor": 12.5}, {"step": "Ni(Me-amd)* → Ni(CH3NC(CH3)NCH2)* + H*", "rev-vdW-DF2": [-0.23, 0.66, 7.1, 8.1, 8.8], "r²SCAN+rVV10": [-0.22, 0.59, 7.9, 8.8, 9.4], "optB88-vdW": [-0.29, 0.74, 6.3, 7.4, 8.3], "RPBE": [-0.11, 0.74, 6.3, 7.4, 8.2], "bonds_at_the_saddle": "C–H 1.69 Å", "log10_prefactor": 13.9}, {"step": "Ni(CH3NC(CH3)NCH2)* → Ni* + CH3NC(CH3)NCH2*", "rev-vdW-DF2": [-0.21, 0.67, 5.4, 6.6, 7.5], "r²SCAN+rVV10": [-0.12, 0.78, 4.1, 5.6, 6.6], "optB88-vdW": [-0.25, 0.65, 5.5, 6.7, 7.6], "RPBE": [-0.38, 0.59, 6.2, 7.3, 8.1], "bonds_at_the_saddle": "Ni–N 3.17 Å", "log10_prefactor": 12.5}, {"step": "Me-amd* → CH3CNCH3* + CH3N*", "rev-vdW-DF2": [-0.53, 0.58, 6.9, 7.8, 8.5], "r²SCAN+rVV10": [-0.58, 0.67, 5.9, 7.0, 7.8], "optB88-vdW": [-0.63, 0.51, 7.6, 8.4, 9.0], "RPBE": [-0.17, 0.84, 4.1, 5.6, 6.6], "bonds_at_the_saddle": "N–C 1.96 Å", "log10_prefactor": 12.9}, {"step": "CH3NC(CH3)NCH2* → CH3NC(CH3)NCH2(g)", "rev-vdW-DF2": [4.07, 4.07, -23.0, -15.6, -10.4], "r²SCAN+rVV10": [4.34, 4.34, -25.9, -18.0, -12.5], "optB88-vdW": [4.17, 4.17, -24.0, -16.4, -11.1], "RPBE": [2.93, 2.93, -10.8, -5.6, -1.9], "log10_prefactor": 20.2}, {"step": "CH3N* → CH2N* + H*", "rev-vdW-DF2": [0.03, 0.8, 5.5, 6.8, 7.7], "r²SCAN+rVV10": [-0.03, 0.9, 4.4, 5.9, 6.9], "optB88-vdW": [-0.02, 0.77, 5.8, 7.0, 7.9], "RPBE": [0.1, 0.75, 6.1, 7.2, 8.0], "bonds_at_the_saddle": "C–H 1.70 Å", "log10_prefactor": 13.8}, {"step": "CH2N* → HCN* + H*", "rev-vdW-DF2": [0.16, 1.25, 1.2, 3.3, 4.8], "r²SCAN+rVV10": [0.2, 1.31, 0.7, 2.9, 4.4], "optB88-vdW": [0.07, 1.22, 1.6, 3.6, 5.1], "RPBE": [0.24, 1.31, 0.6, 2.8, 4.4], "bonds_at_the_saddle": "C–H 1.92 Å", "log10_prefactor": 14.4}, {"step": "CH3CNCH3* + H* → CH3CHNCH3*", "rev-vdW-DF2": [-0.03, 0.54, 7.7, 8.7, 9.4], "r²SCAN+rVV10": [0.04, 0.62, 6.9, 8.0, 8.8], "optB88-vdW": [0.02, 0.59, 7.1, 8.2, 9.0], "RPBE": [-0.2, 0.31, 10.2, 10.7, 11.2], "bonds_at_the_saddle": "C–H 1.55 Å", "log10_prefactor": 13.4}, {"step": "CH3CHNCH3* → CH3CHNCH3(g)", "rev-vdW-DF2": [2.3, 2.3, -5.6, -1.4, 1.4], "r²SCAN+rVV10": [2.42, 2.42, -6.9, -2.5, 0.5], "optB88-vdW": [2.39, 2.39, -6.5, -2.2, 0.8], "RPBE": [1.36, 1.36, 4.5, 6.9, 8.5], "log10_prefactor": 18.8}, {"step": "HCN* → HCN(g)", "rev-vdW-DF2": [2.47, 2.47, -8.6, -4.1, -0.9], "r²SCAN+rVV10": [2.66, 2.66, -10.7, -5.8, -2.4], "optB88-vdW": [2.54, 2.54, -9.4, -4.7, -1.5], "RPBE": [1.73, 1.73, -0.8, 2.4, 4.6], "log10_prefactor": 17.6}, {"step": "2 H* → H2*", "rev-vdW-DF2": [0.8, 1.05, 2.4, 4.2, 5.6], "r²SCAN+rVV10": [0.92, 1.19, 0.9, 3.0, 4.5], "optB88-vdW": [0.87, 1.13, 1.5, 3.5, 5.0], "RPBE": [0.73, 1.05, 2.3, 4.2, 5.6], "bonds_at_the_saddle": "H–H 0.92 Å", "log10_prefactor": 13.4}, {"step": "H2* → H2(g)", "rev-vdW-DF2": [0.05, 0.05, 11.5, 11.4, 11.3], "r²SCAN+rVV10": [0.05, 0.05, 11.5, 11.4, 11.3], "optB88-vdW": [0.06, 0.06, 11.3, 11.3, 11.2], "RPBE": [-0.01, 0.0, 12.1, 11.9, 11.8], "log10_prefactor": 11.8}, {"step": "Ni* → Ni(s)", "reaction_energy_eV": {"rev-vdW-DF2": 0.06, "r²SCAN+rVV10": -0.2, "optB88-vdW": 0.13, "RPBE": 0.2}}]}]}, "competing_reactions": {"fastest_steps_of_each_reactant_and_ligand": {"Ni(Me-amd)2*": [{"step": "Ni(Me-amd)2* → Ni(Me-amd)* + Me-amd*", "values": "as above"}, {"step": "Ni(Me-amd)2* → Ni(CH3NC(CH3)NCH2)(Me-amd)* + H*", "rev-vdW-DF2": [-0.66, 1.34, 0.5, 2.8, 4.4], "r²SCAN+rVV10": [-0.62, 1.5, -1.2, 1.4, 3.2], "optB88-vdW": [-0.79, 1.32, 0.7, 3.0, 4.5], "RPBE": [-0.49, 1.32, 0.7, 2.9, 4.5], "bonds_at_the_saddle": "C–H 2.14 Å", "log10_prefactor": 14.5}, {"step": "Ni(Me-amd)2* + H* → Ni(Me-amd)* + HMe-amd*", "note": "Its top is the highest of several saddles.", "rev-vdW-DF2": [-0.62, 1.47, -2.9, -0.3, 1.6], "r²SCAN+rVV10": [-0.59, 1.59, -4.2, -1.4, 0.7], "optB88-vdW": [-0.59, 1.54, -3.7, -0.9, 1.0], "RPBE": [-0.69, 1.74, -5.9, -2.7, -0.5], "bonds_at_the_saddle": "Ni–N 1.99 Å, N–H 1.53 Å", "log10_prefactor": 12.6}, {"step": "Ni(Me-amd)2* → Ni(Me-amd)2(g)", "rev-vdW-DF2": [5.42, 5.42, -35.3, -25.4, -18.4], "r²SCAN+rVV10": [5.64, 5.64, -37.6, -27.3, -20.0], "optB88-vdW": [5.56, 5.56, -36.7, -26.6, -19.4], "RPBE": [3.2, 3.2, -11.6, -5.9, -1.8], "log10_prefactor": 22.3}], "Al(N(CH3)2)3*": [{"step": "Al(N(CH3)2)3* → Al(N(CH3)2)2* + N(CH3)2*", "rev-vdW-DF2": [-0.27, 0.89, 4.2, 5.8, 6.9], "r²SCAN+rVV10": [-0.32, 0.87, 4.5, 6.0, 7.1], "optB88-vdW": [-0.15, 0.94, 3.7, 5.4, 6.5], "RPBE": [-0.21, 0.92, 3.9, 5.5, 6.7], "bonds_at_the_saddle": "Al–N 2.92 Å", "log10_prefactor": 13.6}, {"step": "Al(N(CH3)2)3* → Al(N(CH3)2)3(g)", "rev-vdW-DF2": [3.16, 3.16, -13.7, -8.0, -4.0], "r²SCAN+rVV10": [3.33, 3.33, -15.5, -9.5, -5.3], "optB88-vdW": [3.27, 3.27, -14.9, -9.0, -4.9], "RPBE": [1.57, 1.57, 3.2, 5.9, 7.9], "log10_prefactor": 19.8}], "H2*": [{"step": "H2* → H2(g)", "values": "as above"}, {"step": "H2* → 2 H*", "rev-vdW-DF2": [-0.8, 0.24, 8.2, 8.4, 8.6], "r²SCAN+rVV10": [-0.92, 0.27, 7.9, 8.2, 8.4], "optB88-vdW": [-0.87, 0.26, 8.0, 8.3, 8.5], "RPBE": [-0.73, 0.32, 7.3, 7.7, 8.0], "bonds_at_the_saddle": "H–H 0.92 Å", "log10_prefactor": 10.6}], "Me-amd*": [{"step": "Me-amd* → CH3CNCH3* + CH3N*", "values": "as above"}, {"step": "Me-amd* → CH3NC(CH3)NCH2* + H*", "rev-vdW-DF2": [-0.2, 1.17, 0.8, 2.6, 3.9], "r²SCAN+rVV10": [-0.2, 1.26, -0.2, 1.8, 3.2], "optB88-vdW": [-0.27, 1.16, 0.9, 2.7, 4.0], "RPBE": [-0.09, 1.68, -4.6, -1.8, 0.1], "bonds_at_the_saddle": "C–H 1.65 Å", "log10_prefactor": 12.9}], "N(CH3)2*": [{"step": "N(CH3)2* → CH3NCH2* + H*", "rev-vdW-DF2": [-0.18, 1.07, 3.3, 5.1, 6.4], "r²SCAN+rVV10": [-0.17, 1.13, 2.7, 4.6, 6.0], "optB88-vdW": [-0.26, 1.03, 3.8, 5.5, 6.7], "RPBE": [-0.09, 1.1, 3.1, 4.9, 6.2], "bonds_at_the_saddle": "C–H 2.08 Å", "log10_prefactor": 14.5}]}, "the_precursor_alone": {"about": "One dose and purge of the precursor on the clean face at 400 °C, in rev-vdW-DF2's simulation.", "gases_given_off_less_taken_up_per_nm2": {"H2(g)": 34, "CH3CHNCH3(g)": 34, "Ni(Me-amd)2(g)": -31, "HCN(g)": 30, "CH3NC(CH3)NCH2(g)": 26, "CH3NCCH2(g)": 1.5, "C2H2(g)": 0.14}, "left_on_each_nm2": {"Ni*": 11, "N*": 5.7, "C*": 4.6, "CH*": 0.53, "Al(Me-amd)*": 0.28}, "doubt": "For its gases to leave at 400 °C, the model's crowding has to weaken their binding: CH3NC(CH3)NCH2's by at least 1.3 eV. On a real face they may stay, or react in another way.", "one_of_its_routes": "Ni(Me-amd)2(g) → Ni* + CH3NC(CH3)NCH2(g) + CH3CHNCH3(g) + HCN(g) + H2(g)", "steps": [{"step": "Ni(Me-amd)2(g) → Ni(Me-amd)2*", "values": "as above"}, {"step": "Ni(Me-amd)2* → Ni(Me-amd)* + Me-amd*", "values": "as above"}, {"step": "Ni(Me-amd)* → Ni(CH3NC(CH3)NCH2)* + H*", "values": "as above"}, {"step": "Ni(CH3NC(CH3)NCH2)* → Ni* + CH3NC(CH3)NCH2*", "values": "as above"}, {"step": "Me-amd* → CH3CNCH3* + CH3N*", "values": "as above"}, {"step": "CH3NC(CH3)NCH2* → CH3NC(CH3)NCH2(g)", "values": "as above"}, {"step": "CH3N* → CH2N* + H*", "values": "as above"}, {"step": "CH2N* → HCN* + H*", "values": "as above"}, {"step": "CH3CNCH3* + H* → CH3CHNCH3*", "values": "as above"}, {"step": "CH3CHNCH3* → CH3CHNCH3(g)", "values": "as above"}, {"step": "HCN* → HCN(g)", "values": "as above"}, {"step": "2 H* → H2*", "values": "as above"}, {"step": "H2* → H2(g)", "values": "as above"}]}, "by_thermodynamics": {"about": "Each reactant's most favourable overall reaction by itself or with the film, whatever its rate, among the calculated solids and this network's gases, by rev-vdW-DF2's free energy at 300 °C.", "Ni(Me-amd)2": {"reaction": "5 Ni2Al3(s) + Ni(Me-amd)2(g) → 11 NiAl(s) + 4 AlN(s) + 7/2 C(s) + 9/2 CH4(g)", "electronic energy, and free energy at 200, 300 and 400 °C with each gas at 1 bar, in eV": {"rev-vdW-DF2": [-14.89, -16.93, -17.27, -17.59], "r²SCAN+rVV10": [-16.04, -18.08, -18.42, -18.74], "optB88-vdW": [-15.31, -17.34, -17.68, -18.01], "RPBE": [-13.15, -15.18, -15.52, -15.85]}, "agreement": "The functionals agree on the sign at 300 °C, where they differ by up to 2.90 eV, or 17% of its mean size."}, "Al(N(CH3)2)3": {"reaction": "4 Ni2Al3(s) + [Al(N(CH3)2)3]2(g) → 8 NiAl(s) + 6 AlN(s) + 3 C(s) + 9 CH4(g)", "electronic energy, and free energy at 200, 300 and 400 °C with each gas at 1 bar, in eV": {"rev-vdW-DF2": [-16.7, -22.25, -23.23, -24.19], "r²SCAN+rVV10": [-18.12, -23.66, -24.64, -25.6], "optB88-vdW": [-17.19, -22.74, -23.72, -24.68], "RPBE": [-16.14, -21.69, -22.67, -23.63]}, "agreement": "The functionals agree on the sign at 300 °C, where they differ by up to 1.97 eV, or 8% of its mean size."}, "H2": "none"}, "decomposition_in_the_gas": {"method": "Single points in Gaussian bases in our DFT code, on PBE0-D3(BJ) structures, for the single steps that a search with the learned potential OrbMol-v2 found likeliest. Saddles have transition-state theory's rates, and bonds that break without one a ceiling, from rejoining at every collision. The rates are for 10 Pa of the vapour in 100 Pa of N2, and are forward ones alone, so less is lost where the products rejoin. Surfaces, chains and routes of several steps aren't counted, and can be far faster. Against 5 measured rates of silanes' and aluminium alkyls' eliminations at high pressure, the rates were off by a mean factor of 18.1 in ωB97M-V, 19.8 in PBE0-D3(BJ) and 86.0 in r²SCAN-D4. As free-energy barriers, in ωB97M-V, 8 differences between them of over 0.2 eV (0.68 on average) were 29% off, and 100% had the right sign. So ωB97M-V missed our pass mark (tenfold, with differences under 50% off and 85% right in sign). No transition metal's rate was checked, nor the slowing at low pressure. These rates aren't in the simulation.", "Ni(Me-amd)2": {"fastest_at_400_°C": "Ni(Me-amd)2 → NiH(Me-amd) + CH3NC(CH3)NCH2", "doubts": ["Some of these results are doubtful; see the notes after them."], "log10 of a ceiling on the calculated channels' forward rate per second at 200, 300 and 400 °C": {"ωB97M-V": [-7.4, -2.3, 1.3], "PBE0-D3(BJ)": [-8.8, -3.4, 0.4], "r²SCAN-D4": [-7.5, -3.5, -0.3], "ωB97M(2)": [-10.5, -4.7, -1.8], "CCSD(T)": [-9.3, -5.1, -1.8]}, "notes_on_the_results": {"doubts": ["The fastest channel, Ni(Me-amd)2 → NiH(Me-amd) + CH3NC(CH3)NCH2, needs a change of spin, so its real rate may be lower by many powers of ten.", "ωB97M-V's energy of Ni(Me-amd)2 → NiH(Me-amd) + CH3NC(CH3)NCH2 is 43 kJ/mol below CCSD(T)'s 326 (both electronic), so the main value is unsure.", "The energy of Ni(Me-amd)2 → NiH(Me-amd) + CH3NC(CH3)NCH2 by ωB97M(2) lies 43 kJ/mol outside the other functionals' 283 to 305 (all electronic). Either side may be wrong."]}}, "Al(N(CH3)2)3": {"fastest_at_400_°C": "Al(N(CH3)2)3 → AlH(N(CH3)2)2 + CH3NCH2", "doubts": ["These are the rates of the route through single Al(N(CH3)2)3 alone, and neither the vapour's rate nor a ceiling on it: at 300 °C it's mostly oligomers, which may decompose far faster by themselves.", "Some of these results are doubtful; see the notes after them."], "log10 of the calculated channels' forward rate per second at 200, 300 and 400 °C": {"ωB97M-V": [-10.5, -5.0, -1.2], "PBE0-D3(BJ)": [-9.6, -4.3, -0.5], "r²SCAN-D4": [-8.3, -3.2, 0.4], "ωB97M(2)": [-10.5, -5.0, -1.2], "CCSD(T)": [-10.8, -5.3, -1.4]}, "notes_on_the_results": {"doubts": ["The splitting of Al2(N(CH3)2)6 isn't counted as decomposition. In ωB97M-V, under 0.1% of the formula units in 10 Pa are single Al(N(CH3)2)3 at 100 °C, and 16.8% at 400 °C. The total lacks their reactions with each other, and the oligomers' own channels."]}}, "H2": {"fastest_at_400_°C": "H2 → 2 H", "log10 of a ceiling on the calculated channels' forward rate per second at 200, 300 and 400 °C": {"ωB97M-V": [-39.8, -31.6, -25.8], "PBE0-D3(BJ)": [-38.0, -30.1, -24.5], "r²SCAN-D4": [-39.4, -31.3, -25.6], "ωB97M(2)": [-39.8, -31.6, -25.8], "CCSD(T)": [-40.2, -31.9, -26.1]}}}}, "simulated_growth": {"about": "Simulated every 25 °C. Growth is the metal's atoms a nm² in the last cycle, and counts from 0.15. It's unlimited, as in chemical vapour deposition, if it's over 30 or if a dose of the precursor by itself still deposits over a quarter as much after 200 to 1,900 s of it, on the shared steps, which lack any traps or routes that this cycle's add. That deposit may then still be changing, by tenfold or more. What one reactant deposits otherwise is named at about that share, and etching is a net loss of the metal. Such rates assume an endless supply of gas. Self-limited growth needn't be saturated, since the cycle may clear the residues that stop a reactant by itself. A window is where growth is self-limited, the metal's share of the deposit is within 9 at.% of the film's, the precursor doesn't go on depositing with its residues, and no foreign solid is named. One is named only if it's favoured at the end of every dose (in unlimited growth, of the precursor's), among the elements and the incomplete set of compounds, nearly all binary, that were calculated. The face also has to hold over one atom a nm² of each of its foreign elements, even if only in whole ligands, so a solid may be favoured within a window too. Of several, the one that gains most for each of its atoms is named, though another may be more stable. All four functionals put every checked deposition from a halide, a carbonyl or RuO4 too far uphill, by about half of its enthalpy's mean size, so a lack of growth, or etching, may be false even where they agree.", "doubt": "Any metal from the precursor by itself grows at this compound face's rates, though it would soon cover the face, so such growth may be false. As the precursor lands, a ligand already lets go of much of its hold on the metal, so its binding includes that, and its first barriers aren't those of the whole molecule. Whether a search finds such a form is partly chance, and can make similar precursors' binding differ by over 2 eV. The precursor's carbon has no sink in the model's main runs, so any that stays shuts the face, and limits the growth by assumption. A lack of deposition by the precursor alone, or a window's upper end, is therefore no sign that it's stable. In the other limit, if its carbon can also become graphite with no barrier, which may be too easy, the precursor alone first goes on depositing at 100 °C in rev-vdW-DF2. Only bare C atoms and chains become graphite, so any other fragments can jam the face, and delay that by over 100 K. At 225 °C in r²SCAN+rVV10, where no growth is given, Ni starts to deposit within 200 more cycles, though perhaps not as the pure film. A functional was run so long at one temperature at most, so growth may start late at others too. Near or below the simulated amounts of C* and N*, DFT's layers rebuild the face or react, so their saturation is unsure, and a real face may go on reacting.", "rev-vdW-DF2": {"outcomes": {"50 °C": "no growth of Ni2Al3, with solid AlN favoured", "75 to 200 °C": "no growth of Ni2Al3, with solid C favoured", "225 to 650 °C": "unlimited growth, off the film's composition, with solid C favoured"}, "°C": [100, 150, 200, 250, 300, 350, 400], "Ni in a cycle": [0.013, 0, 0.0082, 750, 15000, 72000, 130000], "Al in a cycle": [0, 0, 0, 0, 0, 0, 0], "Ni from the precursor alone, with no sink for its carbon": [0.44, 0.015, 0, 0, 0.019, 0.026, 0.023], "the same if its residues can form solids": [0.44, 0.015, 0, 0.19, 0.076, 0, 0], "Ni from the precursor alone, if its residues can form solids, and its carbon graphite, with no barrier": [0.44, 0.015, 0, 0.19, 0.076, 0, 0], "atoms from Al(N(CH3)2)3 alone, in one dose after a long exposure of the clean face": [0, 0, 0, 0, 0, 0.02, 0.4], "still_changing_in_the_last_cycle": "225 to 300 °C", "earlier_cycles_that_did_grow_where_the_last_doesn't,_if_ten_or_more": {"75 °C": 11, "125 °C": 13}, "C left in broken ligands by its first dose": [11, 5.0, 5.2, 5.2, 4.8, 4.9, 5.2], "at_200_°C_where_the_cycles_give_no_growth": {"left_on_each_nm2": {"N*": 9.8, "CH2*": 8.6, "Ni*": 5.5, "CH*": 0.55}, "most_limiting_step": "CH2N* → HCN* + H*, in the dose and purge of Ni(Me-amd)2. Its barrier on the bare face is 1.25 eV. Made ten times faster both ways, it raises the growth a few cycles later from 0.0087 to 0.056, the most of 1 tried that pile up no residue. Over the last 20 of 200 more cycles the mean growth is 0.31 with that haste, and 0.038 without."}}, "r²SCAN+rVV10": {"outcomes": {"50 to 100 °C": "no growth of Ni2Al3, with solid AlN favoured", "125 to 225 °C": "no growth of Ni2Al3, with solid C favoured", "250 to 650 °C": "unlimited growth, off the film's composition, with solid C favoured"}, "°C": [100, 150, 200, 250, 300, 350, 400], "Ni in a cycle": [0.028, 0, 0, 34, 1800, 13000, 63000], "Al in a cycle": [0, 0, 0, 0, 0, 0, 0], "Ni from the precursor alone, with no sink for its carbon": [0, 0.0052, 0, 0, 0, 0.024, 0.02], "Ni from the precursor alone, if its residues can form solids, and its carbon graphite, with no barrier": [0, 0.0052, 0, 0, 0.021, 0.043, 0.016], "still_changing_in_the_last_cycle": "100 and 250 to 300 °C", "earlier_cycles_that_did_grow_where_the_last_doesn't,_if_ten_or_more": {"125 °C": 21}, "C left in broken ligands by its first dose": [14, 12, 5.3, 5.3, 4.9, 4.8, 4.9], "at_225_°C_where_the_cycles_give_no_growth": {"left_on_each_nm2": {"N*": 12, "CH2*": 6.8, "CH*": 2.1, "Ni*": 0.44}, "Ni in a cycle, as the mean of the last 20 of 200 more": 3.9, "most_limiting_step": "None was confirmed. Making CH2N* → HCN* + H* ten times faster both ways raises the growth a few cycles later from 0.042 to 0.12, the most of 1 tried that pile up no residue, but that gain fades. Over the last 20 of 200 more cycles the mean growth is 5.8 with that haste, and 3.9 without. No other step was followed so long."}}, "optB88-vdW": {"outcomes": {"50 °C": "no growth of Ni2Al3, with solid AlN favoured", "75 to 200 °C": "no growth of Ni2Al3, with solid C favoured", "225 °C": "self-limited growth, off the film's composition, with solid C favoured", "250 to 650 °C": "unlimited growth, off the film's composition, with solid C favoured"}, "°C": [100, 150, 200, 250, 300, 350, 400], "Ni in a cycle": [0, 0, 0, 360, 12000, 57000, 130000], "Al in a cycle": [0, 0, 0, 0, 0, 0, 0], "Ni from the precursor alone, with no sink for its carbon": [0.024, 0, 0, 0, 0.0082, 0, 0.006], "Ni from the precursor alone, if its residues can form solids, and its carbon graphite, with no barrier": [0.024, 0, 0, 0.019, 0.021, 0, 0], "still_changing_in_the_last_cycle": "225 to 300 °C", "C left in broken ligands by its first dose": [9.7, 5.1, 5.3, 5.3, 5.0, 4.9, 5.3], "at_200_°C_where_the_cycles_give_no_growth": {"left_on_each_nm2": {"N*": 9.4, "CH2*": 8.7, "Ni*": 2.7, "CH*": 0.48}, "most_limiting_step": "The face is still slowly filling with N, of which the doses remove less than they bring."}}, "RPBE": {"outcomes": {"50 to 100 °C": "no growth of Ni2Al3, with solid AlN favoured", "125 °C": "self-limited growth, off the film's composition", "150 to 375 °C": "no growth of Ni2Al3, with solid C favoured", "400 to 425 °C": "self-limited growth, off the film's composition, with solid C favoured", "450 °C": "growth, off the film's composition, with solid C favoured; the co-reactant by itself, from the clean face, goes on depositing its own metal", "475 to 650 °C": "unlimited growth, off the film's composition, with solid C favoured"}, "°C": [100, 150, 200, 250, 300, 350, 400], "Ni in a cycle": [0.0073, 0, 0.0096, 0, 0, 0.025, 0.82], "Al in a cycle": [0, 0, 0, 0, 0, 0, 0], "Ni from the precursor alone, with no sink for its carbon": [0.37, 0, 0, 0, 0, 0, 0], "Ni from the precursor alone, if its residues can form solids, and its carbon graphite, with no barrier": [0.37, 0, 0, 0, 0, 0, 0.017], "still_changing_in_the_last_cycle": "125, 375 and 475 °C", "C left in broken ligands by its first dose": [5.8, 3.6, 3.8, 4.6, 3.7, 3.0, 2.9], "at_100_°C_where_the_cycles_give_no_growth": {"left_on_each_nm2": {"Ni*": 6.5, "N*": 5.6, "CH2*": 5.6, "CH2N*": 2.0}, "most_limiting_step": "CH2N* → HCN* + H*, in the dose and purge of Al(N(CH3)2)3. Its barrier on the bare face is 1.31 eV. Made ten times faster both ways, it raises the growth a few cycles later from 0.008 to 0.1, the most of 2 tried that pile up no residue. Over the last 20 of 200 more cycles the mean growth is 9.4 with that haste, and 0.0071 without."}}, "rev-vdW-DF2, if every adsorbate crowds every other": {"50 to 175 °C": "no growth of Ni2Al3, with solid AlN favoured", "200 to 300 °C": "no growth of Ni2Al3, with solid C favoured", "325 to 400 °C": "no growth of Ni2Al3, with solid AlN favoured", "425 to 650 °C": "no growth of Ni2Al3, with solid AlN favoured; the co-reactant by itself, from the clean face, goes on depositing its own metal"}}, "one_simulated_cycle": {"about": "Cycle 100 of rev-vdW-DF2's simulation at 225 °C, on each nm². Only the largest amounts are given.", "doses": [{"dose": "Ni(Me-amd)2", "gases_given_off_less_taken_up": {"CH3CHNCH3(g)": 77, "HCN(g)": 77, "H2(g)": 68, "Ni(Me-amd)2(g)": -68, "CH3NC(CH3)NCH2(g)": 59}, "left_after_its_purge": {"N*": 12, "Ni*": 12, "CH2*": 6.8, "CH*": 1.8}, "change_in_solids": {"Ni(s)": 68}}, {"dose": "Al(N(CH3)2)3", "gases_given_off_less_taken_up": {"H2(g)": 0.25, "HCN(g)": 0.0063}, "left_after_its_purge": {"N*": 12, "Ni*": 12, "CH2*": 6.3, "CH*": 2.3}, "change_in_solids": {}}, {"dose": "H2", "gases_given_off_less_taken_up": {"H2(g)": -0.34, "CH4(g)": 0.0055, "HCN(g)": 0.0053}, "left_after_its_purge": {"N*": 12, "Ni*": 12, "CH2*": 7.0, "CH*": 1.6}, "change_in_solids": {}}]}, "simulated_window_up_to_400_°C": {"rev-vdW-DF2": "none", "r²SCAN+rVV10": "none", "optB88-vdW": "none", "RPBE": "none", "agreement": "No functional has one.", "rev-vdW-DF2, if every adsorbate crowds every other": "none", "self-limited growth, without the window's other conditions": {"rev-vdW-DF2": "none", "r²SCAN+rVV10": "none", "optB88-vdW": "225 °C", "RPBE": "125 and 400 °C"}}}